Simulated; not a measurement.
{"formula": "HfNiPtIn", "space_group": "F-43m", "property": "orbital make-up of the electronic states", "method": {"name": "r²SCAN, with Löwdin's projections of the states", "program": "our DFT code", "known_error": "In our tests on 61 crystals, our DFT code and VASP agreed within 0.05 eV on a centre and 1 point on a share nine times in ten, but another choice of orbitals often changes a share by 10 to 60% of itself, and typically moves a centre by 0.1 eV, or by 0.3 for an early metal's d and 0.7 for a metal's p."}, "notes": ["Our DFT code projects the states on free atoms' orbitals, made orthogonal by Löwdin's method, and our own script averages over energy, so counts and shares are approximate.", "A shell's centre is the mean energy of the middle 80% of its filled states, over all its element's atoms, and its marks are the means around their 10% and 90% points. Its count includes its share of the bonds, so a formally empty shell has one too.", "Energies are from the Fermi level, and states are counted down to −12 eV, or −17 for Hf 5d, In 5s and In 5p. A shell may have gaps between its marks, so its centre is a mean and needn't be a level. Weight in a distant band can pull a mark far out, and the centre too.", "Densities of states are of both spins, and are converged to about 5%, except beside narrow peaks and in dips. Those at the Fermi level are averaged over about 0.1 eV, so beside a steep edge they take in its tail.", "The rest of the states lies in shells that aren't named, such as most elements' outer s, or in no orbital, as between the atoms. Most metals' empty p shells aren't projected on, so their neighbours' counts and shares take in part of that weight.", "These states are calculated without spin–orbit coupling, which would split Hf 5d, In 5p and Pt 5d."], "structure": {"cell": {"a": 6.427}, "sites": [["Hf", "4a", 0, 0, 0], ["Ni", "4c", 0.25, 0.25, 0.25], ["Pt", "4d", 0.75, 0.75, 0.75], ["In", "4b", 0.5, 0.5, 0.5]], "relaxed_in": "r²SCAN", "starting_structure": "a calculated one from the Open Quantum Materials Database"}, "values": {"filled_shells": {"Hf 5d": {"electrons_per_atom": 3.0, "centre_eV": -3.21, "lower_mark_eV": -6.3, "upper_mark_eV": -0.6}, "Ni 3d": {"electrons_per_atom": 8.9, "centre_eV": -1.75, "lower_mark_eV": -2.9, "upper_mark_eV": -0.7}, "Pt 5d": {"electrons_per_atom": 8.9, "centre_eV": -4.18, "lower_mark_eV": -5.4, "upper_mark_eV": -2.2}, "In 5s": {"electrons_per_atom": 1.1, "centre_eV": -7.04, "lower_mark_eV": -9.0, "upper_mark_eV": -2.5}, "In 5p": {"electrons_per_atom": 2.5, "centre_eV": -3.81, "lower_mark_eV": -6.7, "upper_mark_eV": -0.9}}, "states_at_the_fermi_level_per_eV_per_atom": 0.58, "mean_states_per_eV_per_atom_in_ranges_from_the_fermi_level": {"−1.5 to 0 eV": 0.61, "−0.3 to 0 eV": 0.57, "0 to 0.3 eV": 0.61, "0 to 1.5 eV": 0.36}, "shares_at_the_fermi_level_percent": {"Ni 3d": 33, "Hf 5d": 30, "In 5p": 14, "Pt 5d": 13, "In 5s": 1, "the rest": 8}, "states_at_the_fermi_level_per_eV_per_atom_of_its_element": {"Hf 5d": 0.7, "Ni 3d": 0.76, "Pt 5d": 0.3, "In 5s": 0.031, "In 5p": 0.33}}, "ground_state": {"method": "r²SCAN", "program": "our DFT code", "energy_above_hull_meV_per_atom": 80, "magnetic_order": "none"}, "notes_on_the_results": {"notes": ["Within 1.5 eV of the Fermi level the density of states, per eV and atom and averaged over about 0.1 eV, is highest (1.51) at the lower end of that range. Within 1.5 eV of the Fermi level it is lowest (0.13) at −1.10 eV."]}, "run_times": {"this_property": ["Our DFT code, r²SCAN single point with density of states (4 atoms, 10×10×10 k-mesh, 18×18×18 k-mesh for the density of states): 27 s on 4 vCPUs (AMD EPYC)."]}}